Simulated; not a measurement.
{"formula": "HfZr5N3", "space_group": "Cmmm", "property": "Bader charges", "method": {"name": "r²SCAN, with Bader's analysis of the density", "program": "our DFT code", "known_error": "In our tests on over 100 crystals, our DFT code's and VASP's mean charges of an element differed by 0.01 e in the median, and by about 0.3 e at most, in perchlorates, where our DFT code's match a calculation with all the electrons."}, "notes": ["Sites are numbered by element in the order of the structure's list, and are given only where an element's atoms differ by 0.05 e or more.", "A Bader charge is not an oxidation state: in a salt it's usually smaller, and in an alloy it also counts how the atoms share the space.", "Our own script averages the atoms' charges, and gives any maximum of the density on a bond between two like atoms of a non-metal or metalloid to those atoms.", "Electrons between the atoms, as in an electride, count as an atom's unless the density has a maximum there.", "The values leave out spin–orbit coupling."], "values": {"mean_charges_e": {"Hf": 0.84, "Zr": 1.03, "N": -2.0}, "charges_of_unlike_sites_e": {"Zr1": 1.05, "Zr2": 0.96, "Zr3": 1.07, "Zr4": 1.05}, "mean_basin_volumes_Å3": {"Hf": 19.1, "Zr": 17.6, "N": 12.4}}, "structure": {"cell": {"a": 7.662, "b": 22.836, "c": 3.294}, "sites": [["Hf", "4i", 0, 0.0984, 0], ["Zr", "4h", 0.2039, 0, 0.5], ["Zr", "4i", 0, 0.2341, 0], ["Zr", "4i", 0, 0.4321, 0], ["Zr", "8q", 0.2038, 0.3336, 0.5], ["N", "2a", 0, 0, 0], ["N", "2c", 0.5, 0, 0.5], ["N", "4i", 0, 0.333, 0], ["N", "4j", 0, 0.1646, 0.5]], "relaxed_in": "r²SCAN", "starting_structure": "a calculated one from the Alexandria database"}, "ground_state": {"method": "r²SCAN", "program": "our DFT code", "energy_above_hull_meV_per_atom": 2, "magnetic_order": "none"}, "run_times": {"this_property": ["Our DFT code, r²SCAN single point with Bader charges (18 atoms, 360 k-points): 30 s on 16 vCPUs (AMD EPYC)."]}}